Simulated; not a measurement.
{"material": "amorphous SiO₂/largely crystalline HfO₂ with an oxide layer of 75% Ge and 25% Pm", "family": "dipole layers between amorphous silica and largely crystalline hafnia", "design": {"dopant": "Ge", "codopant": "Pm", "share": 25}, "added_cations_1e14_per_cm2": {"Ge": 5.44, "Pm": 1.81}, "method": "Learned potentials made this structure. NEP89 quenched the two films, and PET-MAD relaxed them, and then, with every mass set to 25 u, melted the middle of the stack at 5000 K, held it at 3200 K for 4.5 ps, cooled it to 1400 K in 9 ps and then to 100 K, and relaxed it. r²SCAN in our DFT code at 500 eV (PAW, Γ point, dipole correction) then relaxed it for up to 12 steps, towards 0.12 eV/Å. Atoms tagged 0 stayed where the potentials put them, and those tagged 2 moved as one body. The undoped stacks' and crystalline oxides' values were calculated beforehand in our DFT code, with the same PAW files. A threshold shift is the vacuum step of a blank, which is the same stack with a layer of HfO₂, less this stack's. The learned potential is poor for open 4f shells, so it melted La in place of Pm, and only the DFT relaxation tells the two apart. There Pm is trivalent, with its 4f electrons held in the core, so their levels are left out of the gap.", "check_against_measurements": "This method missed its check: for six elements, differences between mean shifts were 0.32 V off, where 0.25 was allowed and predicting no change gives 0.44. That supports a large change's direction, and not its size. The other quantities are unchecked. No measured shift was compared for Ge. No measured shift was compared for Pm.", "limits": "There is no silicon channel, gate metal or fixed charge, and the layer was put at the interface by hand. The potentials have no explicit long-range electrostatics. PET-MAD's energies favour large dipoles more than r²SCAN's do, so it probably exaggerates differences between layers. The slab's free faces can set its gap. The melt's height is fixed by an assumed volume for each oxide, which the added thickness mostly repeats.", "note": "This is one small glass. Its step scatters from glass to glass by 0.6 to 1.2 V, depending on the layer, so only the mean of many is a prediction. A state's shares are as our DFT code divides it among the atoms, and another division would give other shares.", "caution": "Some of these results are doubtful; see the notes after them.", "zero_of_the_shifts": "The blank only adds HfO₂ to HfO₂, which should shift nothing, yet its vacuum step lies 0.26 ± 0.05 V from that of the stack with no layer, for an unknown cause. So the zero of these shifts is unsure by about that much, and those from the blank were mostly more negative than the measured ones. This layer's mean shift is negative from the blank and positive from the stack with no layer, so the calculation doesn't show which way it moves a threshold.", "threshold_shift_of_all_cells_V": {"mean": -0.128, "standard_error": 0.075, "cells": 126, "mean_from_the_stack_with_no_layer": 0.147}, "r2SCAN": {"vacuum_step_hafnia_less_silica_eV": -1.2, "slab_gap_eV": 4.284, "highest_filled_state_shares": {"Si": 0.0, "O": 0.95, "Hf": 0.03, "Pm": 0.0, "Ge": 0.01}, "lowest_empty_state_shares": {"Si": 0.09, "O": 0.6, "Hf": 0.01, "Pm": 0.04, "Ge": 0.26}, "threshold_shift_V": -0.775, "largest_force_left_eV_per_angstrom": 0.074, "dopants": {"Ge": {"effective_coordination_number": 4.08, "oxygen_bond_angstrom": 1.764, "share_of_its_oxygens_on_Si": 0.56, "share_of_its_oxygens_on_Hf": 0.4}, "Pm": {"effective_coordination_number": 4.59, "oxygen_bond_angstrom": 2.34, "share_of_its_oxygens_on_Si": 0.8, "share_of_its_oxygens_on_Hf": 0.3}}, "Si_O_Si_bridges": 37, "oxygens_on_one_Si": 22, "O_O_bonds": 0}, "structure_from_the_learned_potentials": {"cell_angstrom": [10.5, 10.5, 29.0], "elements": "Si Si O O O Si O Si Si O O Si O O Si O O O O O O Si O O Si Si Si Si O O O Si O O O O Si O Si O O O O O Si O O O Si O O Si O Si O O Si O O O Si O Si O O O O O Si O Si O O O O Hf O Hf O Hf O O Hf O Hf Hf O O Hf O O O Hf O Hf O Hf O O O Hf O Hf O Hf Hf O Hf O O O O O O O O O O O O Hf O O O O Hf Hf O O Hf O O O Hf Hf Hf O Hf O O Hf O O O O Pm O O Ge O O Ge O O Ge Pm O O O O Ge O O O Ge Ge O", "tags": "01101100010001111011011010111101100111011111110010010011101000001100010021211111222212222112121221111122111221211121212122121212122221222111221111111111111111111111111", "positions_angstrom": [[5.265, 9.789, 6.107], [7.436, 5.852, 9.201], [3.777, 10.055, 18.349], [4.364, 3.748, 6.512], [8.447, 5.092, 10.239], [10.32, 6.128, 12.457], [2.082, 4.79, 7.162], [4.171, 7.804, 8.12], [0.012, 1.104, 6.834], [10.136, 9.944, 15.057], [4.382, 6.175, 7.84], [0.307, 8.926, 5.842], [2.952, 1.602, 7.317], [7.772, 2.815, 13.045], [0.055, 8.744, 10.742], [5.387, 3.663, 12.816], [5.908, 6.245, 13.972], [5.263, 8.869, 7.484], [9.592, 2.611, 10.563], [0.846, 1.975, 12.512], [6.665, 4.502, 8.632], [2.999, 9.421, 10.306], [1.794, 2.917, 9.086], [0.81, 10.486, 5.946], [0.497, 2.748, 16.356], [8.231, 9.89, 6.079], [1.785, 2.069, 13.814], [2.442, 5.202, 13.79], [3.471, 2.184, 11.468], [3.767, 9.952, 11.646], [0.596, 0.721, 8.332], [5.974, 6.357, 15.584], [1.77, 3.691, 16.531], [3.448, 6.298, 5.471], [4.139, 8.991, 5.181], [6.565, 2.654, 10.678], [3.987, 0.901, 12.388], [5.592, 1.082, 12.613], [2.056, 1.378, 8.65], [10.328, 7.69, 11.972], [9.501, 8.254, 9.626], [9.506, 3.415, 16.308], [6.509, 6.813, 10.094], [2.447, 3.571, 13.823], [9.784, 4.213, 10.176], [3.033, 1.017, 13.705], [1.498, 8.148, 5.051], [10.365, 4.466, 8.639], [6.426, 2.484, 12.286], [6.758, 9.815, 5.42], [2.825, 8.132, 7.262], [5.804, 3.477, 9.503], [8.307, 6.558, 7.932], [2.994, 7.885, 5.654], [4.01, 8.268, 9.688], [2.856, 0.29, 9.498], [8.778, 10.267, 14.277], [8.932, 0.849, 6.471], [1.645, 8.572, 10.42], [9.318, 9.075, 5.153], [3.603, 5.219, 6.732], [0.397, 2.699, 6.723], [4.455, 2.186, 7.118], [5.073, 0.924, 6.281], [4.585, 4.347, 10.199], [0.146, 5.0, 11.324], [5.297, 2.321, 8.517], [10.45, 8.149, 7.261], [1.056, 3.74, 7.832], [1.016, 5.836, 13.496], [9.045, 8.014, 8.09], [8.076, 9.159, 7.512], [2.109, 5.743, 23.889], [5.071, 7.591, 16.197], [9.105, 5.743, 23.886], [0.266, 8.684, 16.492], [5.539, 9.998, 20.252], [3.744, 5.946, 19.885], [2.115, 7.176, 20.276], [7.388, 0.849, 19.846], [9.098, 2.933, 23.945], [2.104, 0.492, 23.895], [0.356, 1.784, 23.523], [0.36, 0.531, 21.94], [9.176, 3.298, 18.543], [9.111, 9.622, 22.426], [9.11, 0.494, 23.897], [0.355, 3.257, 22.137], [3.857, 7.033, 23.521], [5.804, 2.078, 19.602], [5.57, 4.927, 20.2], [5.606, 8.182, 23.948], [7.424, 5.73, 19.829], [5.602, 0.492, 23.882], [2.301, 8.582, 18.77], [7.365, 0.525, 21.939], [2.108, 4.37, 22.418], [0.82, 7.292, 18.16], [2.143, 4.64, 20.266], [2.059, 1.899, 19.913], [5.406, 3.591, 17.94], [3.749, 4.786, 18.246], [9.102, 4.368, 22.42], [7.343, 5.779, 21.939], [0.419, 6.096, 19.768], [3.959, 0.939, 19.76], [5.811, 10.172, 16.576], [5.6, 4.372, 22.422], [2.109, 2.935, 23.946], [9.058, 4.574, 20.302], [2.107, 8.185, 23.947], [0.296, 4.535, 18.524], [7.307, 9.838, 18.566], [9.019, 8.479, 17.364], [7.361, 8.503, 22.136], [4.129, 7.544, 18.764], [5.602, 5.74, 23.9], [9.168, 9.762, 20.2], [3.845, 0.523, 21.934], [10.249, 7.218, 15.26], [5.608, 9.614, 22.418], [5.599, 2.933, 23.946], [3.834, 2.283, 18.146], [3.858, 8.499, 22.128], [8.877, 0.478, 12.814], [3.852, 1.783, 23.515], [2.163, 3.45, 18.496], [3.854, 3.247, 22.121], [7.409, 4.337, 18.325], [7.356, 7.032, 23.523], [0.36, 8.503, 22.126], [0.361, 5.78, 21.934], [7.349, 3.253, 22.127], [0.458, 0.65, 19.695], [0.36, 7.036, 23.517], [2.108, 9.621, 22.42], [3.861, 5.776, 21.937], [5.494, 8.965, 18.161], [3.824, 8.18, 13.664], [7.93, 1.621, 17.896], [7.352, 1.786, 23.517], [9.112, 8.183, 23.949], [9.235, 1.876, 20.001], [9.111, 7.081, 19.895], [7.619, 6.502, 15.777], [7.608, 3.894, 14.985], [8.006, 8.795, 14.032], [3.101, 5.927, 15.059], [8.688, 7.256, 14.586], [6.088, 2.512, 16.301], [0.808, 9.937, 18.134], [3.993, 3.841, 11.763], [8.885, 5.997, 13.287], [6.865, 7.465, 18.933], [9.954, 1.315, 11.723], [5.206, 7.215, 12.067], [2.393, 8.454, 16.373], [10.442, 10.346, 10.91], [0.396, 2.041, 17.883], [3.336, 5.383, 12.359], [8.482, 8.509, 18.992], [7.913, 0.858, 15.135], [0.838, 1.808, 15.087], [2.075, 9.881, 20.339], [6.92, 0.973, 16.566], [3.474, 7.674, 15.262], [5.702, 4.965, 16.334]]}, "structure_after_r2SCAN": {"cell_angstrom": [10.5, 10.5, 29.0], "elements": "Si Si O O O Si O Si Si O O Si O O Si O O O O O O Si O O Si Si Si Si O O O Si O O O O Si O Si O O O O O Si O O O Si O O Si O Si O O Si O O O Si O Si O O O O O Si O Si O O O O Hf O Hf O Hf O O Hf O Hf Hf O O Hf O O O Hf O Hf O Hf O O O Hf O Hf O Hf Hf O Hf O O O O O O O O O O O O Hf O O O O Hf Hf O O Hf O O O Hf Hf Hf O Hf O O Hf O O O O Pm O O Ge O O Ge O O Ge Pm O O O O Ge O O O Ge Ge O", "tags": "01101100010001111011011010111101100111011111110010010011101000001100010021211111222212222112121221111122111221211121212122121212122221222111221111111111111111111111111", "positions_angstrom": [[5.265, 9.789, 6.107], [7.445, 5.845, 9.187], [4.051, 10.303, 18.205], [4.364, 3.748, 6.512], [8.46, 5.116, 10.245], [10.442, 6.163, 12.426], [2.082, 4.79, 7.162], [4.171, 7.804, 8.12], [0.012, 1.104, 6.834], [10.577, 9.988, 14.738], [4.382, 6.175, 7.84], [0.307, 8.926, 5.842], [2.952, 1.602, 7.317], [7.855, 2.878, 13.054], [0.099, 8.764, 10.712], [5.463, 3.704, 12.823], [6.192, 6.368, 13.816], [5.263, 8.869, 7.484], [9.617, 2.645, 10.543], [0.995, 1.999, 12.366], [6.665, 4.502, 8.632], [3.044, 9.438, 10.313], [1.798, 2.917, 9.081], [0.81, 10.486, 5.946], [0.643, 2.981, 16.211], [8.231, 9.89, 6.079], [1.894, 2.149, 13.693], [2.61, 5.305, 13.726], [3.604, 2.186, 11.424], [3.838, 9.997, 11.615], [0.596, 0.721, 8.332], [6.206, 6.502, 15.422], [1.964, 3.87, 16.336], [3.448, 6.298, 5.471], [4.139, 8.991, 5.181], [6.611, 2.67, 10.687], [4.096, 0.922, 12.376], [5.693, 1.114, 12.64], [2.056, 1.378, 8.65], [10.369, 7.72, 11.949], [9.525, 8.264, 9.617], [9.675, 3.7, 16.176], [6.522, 6.832, 10.04], [2.601, 3.653, 13.629], [9.799, 4.24, 10.172], [3.123, 1.077, 13.68], [1.498, 8.148, 5.051], [10.365, 4.466, 8.639], [6.508, 2.527, 12.31], [6.758, 9.815, 5.42], [2.825, 8.132, 7.262], [5.824, 3.465, 9.511], [8.307, 6.558, 7.932], [2.994, 7.885, 5.654], [4.035, 8.27, 9.687], [2.864, 0.287, 9.482], [9.104, 10.326, 14.204], [8.932, 0.849, 6.471], [1.695, 8.579, 10.432], [9.318, 9.075, 5.153], [3.603, 5.219, 6.732], [0.397, 2.699, 6.723], [4.455, 2.186, 7.118], [5.073, 0.924, 6.281], [4.626, 4.354, 10.205], [0.194, 5.02, 11.299], [5.297, 2.321, 8.517], [10.45, 8.149, 7.261], [1.056, 3.74, 7.832], [1.191, 5.93, 13.409], [9.045, 8.014, 8.09], [8.076, 9.159, 7.512], [2.383, 6.094, 23.742], [5.3, 7.722, 16.027], [9.378, 6.093, 23.738], [0.582, 8.873, 16.344], [5.807, 10.3, 20.111], [4.023, 6.2, 19.73], [2.391, 7.454, 20.146], [7.62, 1.141, 19.702], [9.372, 3.284, 23.798], [2.377, 0.843, 23.748], [0.63, 2.135, 23.376], [0.634, 0.881, 21.792], [9.402, 3.591, 18.416], [9.385, 9.972, 22.278], [9.383, 0.844, 23.75], [0.629, 3.608, 21.99], [4.131, 7.383, 23.374], [6.016, 2.359, 19.459], [5.843, 5.267, 20.122], [5.88, 8.533, 23.801], [7.679, 6.031, 19.679], [5.876, 0.843, 23.734], [2.579, 8.843, 18.658], [7.638, 0.876, 21.792], [2.381, 4.721, 22.27], [1.109, 7.537, 18.022], [2.414, 4.928, 20.095], [2.299, 2.196, 19.706], [5.678, 3.747, 17.716], [4.063, 4.998, 18.1], [9.376, 4.718, 22.272], [7.616, 6.13, 21.792], [0.688, 6.358, 19.616], [4.19, 1.208, 19.599], [6.082, 10.371, 16.395], [5.874, 4.723, 22.274], [2.383, 3.285, 23.799], [9.33, 4.901, 20.147], [2.381, 8.535, 23.8], [0.566, 4.778, 18.376], [7.558, 10.128, 18.407], [9.305, 8.806, 17.188], [7.635, 8.854, 21.989], [4.406, 7.793, 18.616], [5.876, 6.091, 23.752], [9.432, 10.062, 20.033], [4.118, 0.874, 21.787], [10.514, 7.28, 15.296], [5.881, 9.965, 22.271], [5.873, 3.283, 23.799], [4.079, 2.496, 17.931], [4.132, 8.85, 21.981], [8.98, 0.554, 12.754], [4.126, 2.134, 23.368], [2.438, 3.723, 18.298], [4.128, 3.598, 21.973], [7.617, 4.607, 18.207], [7.63, 7.383, 23.376], [0.634, 8.854, 21.979], [0.635, 6.131, 21.787], [7.623, 3.603, 21.979], [0.7, 0.933, 19.515], [0.633, 7.387, 23.37], [2.382, 9.971, 22.272], [4.135, 6.127, 21.79], [5.752, 9.218, 18.001], [4.008, 8.254, 13.515], [8.114, 1.928, 17.795], [7.626, 2.137, 23.37], [9.386, 8.533, 23.802], [9.479, 2.171, 19.868], [9.392, 7.376, 19.704], [7.827, 6.62, 15.736], [7.812, 4.121, 14.856], [8.301, 8.878, 14.053], [3.286, 6.039, 14.976], [8.961, 7.346, 14.605], [6.394, 2.667, 16.07], [1.087, 10.177, 17.981], [4.062, 3.852, 11.785], [9.083, 6.012, 13.36], [7.143, 7.757, 18.769], [10.054, 1.349, 11.652], [5.266, 7.134, 11.961], [2.688, 8.648, 16.236], [10.5, 10.365, 10.847], [0.553, 2.271, 17.722], [3.511, 5.482, 12.308], [8.755, 8.808, 18.818], [8.42, 0.907, 15.204], [0.891, 2.021, 14.939], [2.36, 10.205, 20.185], [7.232, 1.146, 16.434], [3.7, 7.79, 15.123], [5.917, 5.078, 16.105]]}, "notes_on_the_results": {"known_limit": "Where our DFT code holds a lanthanide's 4f shell in the core, it uses pslibrary's PAW files with an added f projector. That projector was set by agreement with VASP, so a repeat in VASP isn't wholly independent. "}, "run_times": ["melt and quench of 2 cells with the learned potential PET-MAD, 64 runs (167 atoms): 2,065 to 4,726 s each on 4 vCPUs (AMD EPYC, Intel Xeon).", "r²SCAN relaxation in our DFT code, 127 runs (167 atoms): 105 to 1,175 s each on 16 vCPUs (AMD EPYC, Intel Xeon).", "HSE06 single point in our DFT code, 4 runs (167 atoms): 451 to 855 s each on 16 vCPUs (AMD EPYC)."]}